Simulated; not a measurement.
{"formula": "Ca3Cu2Zn2As4", "space_group": "P-3m1", "property": "point defect", "of": {"defect": "Li on Ca's site", "site": ["Ca", "2c", 0, 0, 0.2661]}, "method": {"name": "r²SCAN supercell at one k-point, searched from several starting structures in PBEsol, corrected for its size, and set against HSE06's band edges", "program": "VASP 6.6.1, with our DFT code for the band edges and the permittivity, and pydefect 0.10.1 for the correction", "known_error": "Twenty-four acceptors' levels were 0.26 eV from measured ones on average, and mostly too deep; formation energies were 0.5 eV off for Schottky and Frenkel pairs, nearly all in halides, and a like calculation of neutral oxygen vacancies was 0.8 eV off."}, "notes": ["Only the nearest neighbours are listed, so longer bonds may be left out."], "caution": "Some of these results are doubtful; see the notes after them.", "values": {"host_band_gap_eV": 0.67, "stable_charges": [0, -1], "transition_levels": [{"charges": "0/-1", "above_valence_band_eV": 0.01, "below_conduction_band_eV": 0.66, "kind": "shallow acceptor"}], "formation_energy_with_fermi_level_at_valence_band_top_eV": {"0": -0.03, "-1": -0.01}, "formation_energy_with_fermi_level_in_mid_gap_eV": -0.35, "growth_for_these_energies": {"favours_the_defect": "most", "chemical_potentials_from_elements_at_0_K_eV": {"Li": -1.23, "Ca": -2.75}, "in_equilibrium_with": ["solid Ca₂Cu₃As₄ from our own calculations", "solid CaCu₄As₂ (structure by analogy)", "solid LiZnAs from the Materials Project"]}}, "structure": {"cell": {"a": 4.155, "c": 14.911}, "sites": [["Ca", "1a", 0, 0, 0], ["Ca", "2c", 0, 0, 0.2661], ["Cu", "2d", "1/3", "2/3", 0.1347], ["Zn", "2d", "1/3", "2/3", 0.5616], ["As", "2d", "1/3", "2/3", 0.3876], ["As", "2d", "1/3", "2/3", 0.8669]], "relaxed_in": "r²SCAN", "starting_structure": "a calculated one from the Open Quantum Materials Database"}, "ground_state": {"method": "r²SCAN", "program": "our DFT code", "energy_above_hull_meV_per_atom": 0, "magnetic_order": "none"}, "notes_on_the_results": {"notes": ["Charges from +1 to −1 were calculated, in a supercell of 77 atoms whose images lie 11.0 Å apart. There, at one mean-value k-point, away from Γ, VASP relaxed nine defect structures with PBEsol, and then, with r²SCAN, the best at each charge that the defect held. A relaxation stops, often at its first step in the second functional, once it is predicted to gain under 4 meV more in the first or 8 meV in the second, and that gain is counted. One that runs out of steps may have up to 50 meV left. The size correction (after Kumagai and Oba) uses a static permittivity of 17 to 21 by axis, from our DFT code's perturbation theory with r²SCAN. That functional gives this crystal a direct gap of only 0.21 eV, so the permittivity is a rough one, from a coarse k-mesh that avoids the points of high symmetry. Of two sites it is on the one that is lowest at a charge of −1, by 0.09 eV in PBEsol. Its other charges were started only there, and on another site its levels may differ.", "Aligned by the mean electrostatic potential, HSE06's valence-band top lies 0.24 eV below r²SCAN's, and its conduction-band bottom 0.21 eV above r²SCAN's, whose gap is 0.21 eV with the supercell's settings. Unless it is said below, a deep level stays put while those edges move, so its depth changes by that edge's shift.", "The level (0/−1) is shallow: no deeper state of its hole was found by a search that began in PBEsol, and a hydrogen-like model with a calculated band mass of 0.25 free-electron masses binds it by under 0.01 eV.", "At a charge of −1, it has 3 Cu at 2.96 to 2.99 Å, 6 As at 3.01 to 3.08 Å, 3 Zn at 3.54 to 3.59 Å and 1 Ca at 3.81 Å, where Ca had 6 As at 3.01 to 3.11 Å, 3 Cu at 3.10 Å, 3 Zn at 3.51 Å and 1 Ca at 3.97 Å.", "When neutral it costs about nothing, so it mixes freely with the host.", "The remaining notes are on the crystal's structure and ground state.", "In r²SCAN, a gap as narrow as this crystal's is often half the real one, or less."]}, "run_times": {"this_property": ["Our DFT code, r²SCAN single point (11 atoms, 72 k-points): 8 s on 4 vCPUs (AMD EPYC).", "Our DFT code, HSE06 single point with band energies, 3 runs (11 atoms, 98 k-points): from 69 s (bands at 1 k-point) to 2.2 min (bands at 4 k-points) on 16 vCPUs (AMD EPYC), summing to 4.7 min.", "Our DFT code, r²SCAN single point with band energies (11 atoms, 98 k-points, bands at 4 k-points): 7 s on 4 vCPUs (AMD EPYC).", "Our DFT code, r²SCAN DFPT permittivity and Born charges with their ground state (11 atoms, 54 k-points): 3.0 min on 16 vCPUs (AMD EPYC).", "Our DFT code, r²SCAN DFPT Γ-point phonons with their ground state (11 atoms, 54 k-points): 8.1 min on 16 vCPUs (AMD EPYC).", "pydefect, finite-size charge corrections, 8 runs: 2 s each on 4 vCPUs (AMD EPYC), summing to 16 s.", "Its runs, timed or not, include those on the perfect crystal, and any on an element, but not those behind its hull of competing phases."]}}